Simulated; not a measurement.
{"series": "A free film of rock salt (Fm-3m) ZnO with (110) faces, 10 layers of cations thick, in a 2×2 cell, at its crystal's own lattice, with n × (H2O taken up) on each face of the cell", "what_changes": "the number n", "about": "These values are gathered from the members' own records, and the series may have further members that aren't given here. A pair of members is compared in the methods that have both. The methods disagree on it if two put it in opposite orders, each by more than any stated margin, and it's otherwise too close to tell if one is within that margin. Signs are counted likewise. A percentage is null where the mean size is within the margin. Agreement between methods doesn't show that they're right.", "quantities": [{"quantity": "the mean surface energy of its two faces, against free H2O at 0 K, in J/m²", "methods_and_checks": ["Single points, in VASP unless another code is named, on r²SCAN+rVV10 structures that the learned potential PET-MAD searched, at 0 K with static nuclei. One-shot HSE06 is HSE06's energy and levels on r²SCAN+rVV10's orbitals, without self-consistency. r²SCAN+rVV10's adsorption energies of water, with no vibrations, against 10 heats measured on oxides' powders: 39% off on average (our mark is 25%), and 10 are too large in size; the changes between them are 59% off (mark 50%), and 26 of 33 go the right way. This missed our marks. r²SCAN+rVV10's adsorption energies of water and ammonia, with no vibrations, against 6 from thermal desorption off single faces of TiO2 and MgO: 24% off on average (our mark is 25%), and 5 are too large in size; the changes between them are 40% off (mark 50%), and 6 of 6 go the right way. This met our marks. r²SCAN+rVV10's surface energies with water, against 7 measured on powders: 62% off on average (our mark is 25%), and 0 are too large in size; the changes between them are 92% off (mark 50%), and 13 of 17 go the right way. This missed our marks. A search with twice the effort, from another seed, found a lower form, by over 0.02 J/m², in 3 of 34 films with an ending or moved ions that keep their phase. The largest gain was 0.09 J/m², or 8% of their mean surface energy. The records give the forms so found, but a film with no such start may have missed as much."], "members": [{"member": "n = 3", "r²SCAN+rVV10": 0.13, "r²SCAN": -0.005, "PBEsol": -0.036, "LDA": -0.227, "one-shot HSE06": -0.009}, {"member": "n = 5", "note": "Some of its molecules are on no cation, and its levels depend on how those are turned, so they aren't compared.", "r²SCAN+rVV10": -0.458, "r²SCAN": -0.497, "PBEsol": -0.503, "LDA": -0.932, "one-shot HSE06": -0.382}], "agreement": {"margin": 0.02, "all methods": {"on_each_member's_sign": {"agree": 1, "disagree": 1}, "on_each_pair's_order": {"agree": 1, "disagree": 0}}, "r²SCAN against r²SCAN+rVV10": {"on_each_member's_sign": {"agree": 1, "disagree": 0, "too_close_to_tell": 1}, "on_each_pair's_order": {"agree": 1, "disagree": 0}, "mean_difference": -0.087, "mean_absolute_difference_as_percent_of_the_mean_size": 29.6, "mean_absolute_difference_in_changes_between_members_as_percent_of_their_mean_size": 16.3}, "PBEsol against r²SCAN+rVV10": {"on_each_member's_sign": {"agree": 1, "disagree": 1}, "on_each_pair's_order": {"agree": 1, "disagree": 0}, "mean_difference": -0.105, "mean_absolute_difference_as_percent_of_the_mean_size": 35.9, "mean_absolute_difference_in_changes_between_members_as_percent_of_their_mean_size": 20.6}, "LDA against r²SCAN+rVV10": {"on_each_member's_sign": {"agree": 1, "disagree": 1}, "on_each_pair's_order": {"agree": 1, "disagree": 0}, "mean_difference": -0.415, "mean_absolute_difference_as_percent_of_the_mean_size": 141.3, "mean_absolute_difference_in_changes_between_members_as_percent_of_their_mean_size": 19.9}, "one-shot HSE06 against r²SCAN+rVV10": {"on_each_member's_sign": {"agree": 1, "disagree": 0, "too_close_to_tell": 1}, "on_each_pair's_order": {"agree": 1, "disagree": 0}, "mean_difference": -0.0315, "mean_absolute_difference_as_percent_of_the_mean_size": 36.6, "mean_absolute_difference_in_changes_between_members_as_percent_of_their_mean_size": 36.6}}}, {"quantity": "the film's energy over the compound's usual crystal, against free H2O at 0 K, in meV per cation", "methods_and_checks": ["Single points, in VASP unless another code is named, on r²SCAN+rVV10 structures that the learned potential PET-MAD searched, at 0 K with static nuclei. One-shot HSE06 is HSE06's energy and levels on r²SCAN+rVV10's orbitals, without self-consistency. r²SCAN+rVV10's adsorption energies of water, with no vibrations, against 10 heats measured on oxides' powders: 39% off on average (our mark is 25%), and 10 are too large in size; the changes between them are 59% off (mark 50%), and 26 of 33 go the right way. This missed our marks. r²SCAN+rVV10's adsorption energies of water and ammonia, with no vibrations, against 6 from thermal desorption off single faces of TiO2 and MgO: 24% off on average (our mark is 25%), and 5 are too large in size; the changes between them are 40% off (mark 50%), and 6 of 6 go the right way. This met our marks. r²SCAN+rVV10's surface energies with water, against 7 measured on powders: 62% off on average (our mark is 25%), and 0 are too large in size; the changes between them are 92% off (mark 50%), and 13 of 17 go the right way. This missed our marks. A search with twice the effort, from another seed, found a lower form, by over 0.02 J/m², in 3 of 34 films with an ending or moved ions that keep their phase. The largest gain was 0.09 J/m², or 8% of their mean surface energy. The records give the forms so found, but a film with no such start may have missed as much."], "members": [{"member": "n = 3", "r²SCAN+rVV10": 168.8, "r²SCAN": 202.5, "PBEsol": 220.6, "LDA": 180.3, "one-shot HSE06": 255.2}, {"member": "n = 5", "note": "Some of its molecules are on no cation, and its levels depend on how those are turned, so they aren't compared.", "r²SCAN+rVV10": 74.7, "r²SCAN": 123.8, "PBEsol": 145.9, "LDA": 67.4, "one-shot HSE06": 195.5}], "agreement": {"margin": 3.0, "all methods": {"on_each_member's_sign": {"agree": 2, "disagree": 0}, "on_each_pair's_order": {"agree": 1, "disagree": 0}}, "r²SCAN against r²SCAN+rVV10": {"on_each_member's_sign": {"agree": 2, "disagree": 0}, "on_each_pair's_order": {"agree": 1, "disagree": 0}, "mean_difference": 41.4, "mean_absolute_difference_as_percent_of_the_mean_size": 34.0, "mean_absolute_difference_in_changes_between_members_as_percent_of_their_mean_size": 16.4}, "PBEsol against r²SCAN+rVV10": {"on_each_member's_sign": {"agree": 2, "disagree": 0}, "on_each_pair's_order": {"agree": 1, "disagree": 0}, "mean_difference": 61.5, "mean_absolute_difference_as_percent_of_the_mean_size": 50.5, "mean_absolute_difference_in_changes_between_members_as_percent_of_their_mean_size": 20.6}, "LDA against r²SCAN+rVV10": {"on_each_member's_sign": {"agree": 2, "disagree": 0}, "on_each_pair's_order": {"agree": 1, "disagree": 0}, "mean_difference": 2.1, "mean_absolute_difference_as_percent_of_the_mean_size": 7.7, "mean_absolute_difference_in_changes_between_members_as_percent_of_their_mean_size": 20.0}, "one-shot HSE06 against r²SCAN+rVV10": {"on_each_member's_sign": {"agree": 2, "disagree": 0}, "on_each_pair's_order": {"agree": 1, "disagree": 0}, "mean_difference": 104.0, "mean_absolute_difference_as_percent_of_the_mean_size": 85.1, "mean_absolute_difference_in_changes_between_members_as_percent_of_their_mean_size": 36.6}}}, {"quantity": "the energy of the change from the bare film, against free H2O at 0 K, in eV for each (H2O taken up)", "methods_and_checks": ["Single points, in VASP unless another code is named, on r²SCAN+rVV10 structures that the learned potential PET-MAD searched, at 0 K with static nuclei. One-shot HSE06 is HSE06's energy and levels on r²SCAN+rVV10's orbitals, without self-consistency. r²SCAN+rVV10's adsorption energies of water, with no vibrations, against 10 heats measured on oxides' powders: 39% off on average (our mark is 25%), and 10 are too large in size; the changes between them are 59% off (mark 50%), and 26 of 33 go the right way. This missed our marks. r²SCAN+rVV10's adsorption energies of water and ammonia, with no vibrations, against 6 from thermal desorption off single faces of TiO2 and MgO: 24% off on average (our mark is 25%), and 5 are too large in size; the changes between them are 40% off (mark 50%), and 6 of 6 go the right way. This met our marks. r²SCAN+rVV10's surface energies with water, against 7 measured on powders: 62% off on average (our mark is 25%), and 0 are too large in size; the changes between them are 92% off (mark 50%), and 13 of 17 go the right way. This missed our marks. A search with twice the effort, from another seed, found a lower form, by over 0.02 J/m², in 3 of 34 films with an ending or moved ions that keep their phase. The largest gain was 0.09 J/m², or 8% of their mean surface energy. The records give the forms so found, but a film with no such start may have missed as much."], "members": [{"member": "n = 3", "r²SCAN+rVV10": -2.017, "r²SCAN": -1.883, "PBEsol": -1.756, "LDA": -2.193, "one-shot HSE06": -1.754}, {"member": "n = 5", "note": "Some of its molecules are on no cation, and its levels depend on how those are turned, so they aren't compared.", "r²SCAN+rVV10": -1.587, "r²SCAN": -1.444, "PBEsol": -1.353, "LDA": -1.767, "one-shot HSE06": -1.291}], "agreement": {"margin": 0.03, "all methods": {"on_each_member's_sign": {"agree": 2, "disagree": 0}, "on_each_pair's_order": {"agree": 1, "disagree": 0}}, "r²SCAN against r²SCAN+rVV10": {"on_each_member's_sign": {"agree": 2, "disagree": 0}, "on_each_pair's_order": {"agree": 1, "disagree": 0}, "mean_difference": 0.138, "mean_absolute_difference_as_percent_of_the_mean_size": 7.7, "mean_absolute_difference_in_changes_between_members_as_percent_of_their_mean_size": 2.1}, "PBEsol against r²SCAN+rVV10": {"on_each_member's_sign": {"agree": 2, "disagree": 0}, "on_each_pair's_order": {"agree": 1, "disagree": 0}, "mean_difference": 0.247, "mean_absolute_difference_as_percent_of_the_mean_size": 13.7, "mean_absolute_difference_in_changes_between_members_as_percent_of_their_mean_size": 6.3}, "LDA against r²SCAN+rVV10": {"on_each_member's_sign": {"agree": 2, "disagree": 0}, "on_each_pair's_order": {"agree": 1, "disagree": 0}, "mean_difference": -0.178, "mean_absolute_difference_as_percent_of_the_mean_size": 9.9, "mean_absolute_difference_in_changes_between_members_as_percent_of_their_mean_size": 0.9}, "one-shot HSE06 against r²SCAN+rVV10": {"on_each_member's_sign": {"agree": 2, "disagree": 0}, "on_each_pair's_order": {"agree": 1, "disagree": 0}, "mean_difference": 0.279, "mean_absolute_difference_as_percent_of_the_mean_size": 15.5, "mean_absolute_difference_in_changes_between_members_as_percent_of_their_mean_size": 7.7}}}, {"quantity": "the mean surface stress, in N/m", "methods_and_checks": ["Single points, in VASP unless another code is named, on r²SCAN+rVV10 structures that the learned potential PET-MAD searched, at 0 K with static nuclei. One-shot HSE06 is HSE06's energy and levels on r²SCAN+rVV10's orbitals, without self-consistency. It hasn't been checked against measurements. A search with twice the effort, from another seed, found a lower form, by over 0.02 J/m², in 3 of 34 films with an ending or moved ions that keep their phase. The largest gain was 0.09 J/m², or 8% of their mean surface energy. The records give the forms so found, but a film with no such start may have missed as much."], "members": [{"member": "n = 3", "r²SCAN+rVV10": -1.59}, {"member": "n = 5", "note": "Some of its molecules are on no cation, and its levels depend on how those are turned, so they aren't compared.", "r²SCAN+rVV10": -2.03}]}]}